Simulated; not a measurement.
{"material": "amorphous As₁₅In₉Se₇₆", "family": "selector and phase-change alloys", "design": {"base": "Se", "second": "As", "second_percent": 15, "third": "In", "third_percent": 9, "fourth": null, "fourth_percent": 0}, "nominal_atomic_percent": {"As": 15.0, "In": 9.0, "Se": 76.0}, "method": "One cell of this glass, which learned potentials quenched from the melt and DFT then relaxed. One cell's values scatter about the glass's. The melts were cooled under a load, which was chosen to bring six trial glasses near their measured densities. So fast a quench leaves more disorder than a real glass has, and the composition may really crystallise or unmix. VASP then calculated the cells in r²SCAN+rVV10 at one k-point, without spin. A cell counts as relaxed if no force is over 0.15 eV/Å. A learned potential proposes how the ions follow a strain or a field, and directions in which it slides are pinned. That can leave one cell's modulus a fifth too high. The moduli are Voigt's averages, an upper bound. Neighbours are counted within 0.4 Å of the sum of their covalent radii but not across four-membered rings, and their means are over the atoms. The mean bond length averages each kind of bond's median. The formation energy is from the elements' crystals and molecules, whose runs had their own cutoff and k-meshes, with no correction. The electrons' responses are plain r²SCAN's. The spectrum is of independent electrons on a finer mesh, with the empty bands raised by HSE06's shift. Tauc's line is fitted where α is 100,000 to 400,000 per cm. The index is at 1550 nm, from that spectrum alone. The index leaves out the defects' absorption, below the Tauc gap or under 0.25 eV in r²SCAN. A nearly gapless cell's index can be a fifth from the others'.", "check_against_measurements": {"summary": "Against measurements on chalcogenide films and glasses, this method's mean error, and its root-mean-square error in a change, were: density 3% low and 4% (32 cases, and 1 with no value); Young's modulus 14% low and 20% (32 cases); index 7% high and 11% (18 cases); dielectric constant κ 4% high and 24% (8 cases, and 2 with no value); Tauc gap 22% low and 29% (27 cases). Over amorphous materials of all sorts, they were 1% high and 2% for 50 bond lengths, and 1% high and 13% for 53 coordination numbers. Between like materials the Tauc gap did no better than predicting no change. There were too few cases to judge dielectric constant κ. No formation energy or thermal conductivity was compared.", "properties": {"density": {"bar": "met", "least_change_taken_as_resolved": "10%"}, "Young's modulus": {"bar": "missed, with an error in a change of 20%, against a bar of 13% and 44% for predicting no change", "least_change_taken_as_resolved": "22%"}, "refractive index": {"bar": "missed, with an error in a change of 11%, against a bar of 3.5% and 22% for predicting no change", "least_change_taken_as_resolved": "13%"}, "mean bond length": {"bar": "missed, with an error in a change of 2.7% among films, against a bar of 2% and 22% for predicting no change", "least_change_taken_as_resolved": "4%"}, "mean coordination number": {"bar": "missed, with an error in a change of 13% (15% among films), against a bar of 10% and 69% for predicting no change", "least_change_taken_as_resolved": "17%"}}, "failed": {"Tauc gap, between like materials": "an error in a change of 29%, against a bar of 9% and 24% for predicting no change"}}, "atoms_in_the_cell": {"As": 15, "In": 9, "Se": 76}, "density_g_per_cm3": 4.649, "youngs_modulus_gpa": 16.49, "mean_coordination": 2.64, "mean_bond_length_angstrom": 2.524, "formation_energy_ev_per_atom": -0.085, "bulk_modulus_gpa": 13.38, "shear_modulus_gpa": 6.369, "failures": [], "structure_from_the_learned_potential": {"cubic_cell_side_angstrom": 14.252, "positions_angstrom": {"As": [[12.508, 6.101, 6.27], [13.352, 2.546, 5.519], [4.471, 10.724, 9.244], [5.562, 1.337, 1.731], [3.02, 8.75, 14.214], [6.92, 2.418, 9.933], [14.063, 13.545, 5.335], [3.525, 3.204, 8.874], [9.967, 0.16, 3.979], [4.862, 5.48, 11.412], [7.52, 12.012, 6.512], [11.572, 9.357, 9.735], [11.513, 4.559, 9.19], [1.261, 1.855, 11.664], [12.876, 4.596, 12.848]], "In": [[12.95, 10.039, 6.436], [1.024, 9.628, 9.796], [13.866, 9.541, 13.129], [7.539, 13.914, 12.956], [11.644, 1.246, 11.041], [2.321, 10.899, 6.375], [6.927, 8.894, 11.828], [1.976, 13.411, 9.357], [0.552, 10.605, 3.087]], "Se": [[10.065, 13.291, 11.922], [8.011, 0.769, 5.389], [8.738, 2.01, 13.054], [9.417, 7.774, 4.525], [11.357, 12.646, 13.808], [13.302, 8.184, 8.476], [2.857, 11.36, 10.947], [4.659, 1.555, 10.169], [0.331, 13.947, 11.453], [0.556, 4.21, 0.12], [11.272, 0.025, 7.244], [7.048, 11.958, 0.342], [1.526, 1.832, 8.844], [1.803, 4.564, 6.109], [10.387, 5.585, 7.251], [11.8, 7.847, 4.704], [9.37, 11.263, 5.104], [6.62, 3.535, 1.663], [8.065, 6.273, 9.675], [3.208, 13.726, 1.705], [1.4, 4.718, 3.803], [8.476, 7.278, 13.153], [1.304, 11.48, 13.921], [3.302, 1.794, 2.395], [10.773, 5.814, 11.101], [9.988, 2.801, 9.67], [13.837, 8.469, 1.365], [6.904, 3.375, 7.683], [4.902, 7.272, 0.472], [0.181, 1.846, 14.081], [8.858, 8.166, 8.546], [9.657, 5.113, 1.914], [4.705, 7.792, 10.94], [5.153, 1.34, 13.574], [0.81, 8.953, 5.115], [12.681, 4.546, 4.349], [8.016, 10.067, 9.737], [2.714, 4.848, 10.503], [4.356, 8.743, 3.411], [3.091, 9.001, 8.121], [8.215, 8.418, 0.925], [6.234, 9.903, 6.503], [13.097, 10.897, 10.949], [3.971, 5.379, 13.732], [13.752, 3.394, 10.919], [1.528, 7.203, 1.149], [9.123, 12.383, 3.063], [1.936, 12.746, 4.446], [3.77, 4.663, 2.991], [12.617, 11.861, 4.433], [11.078, 10.253, 13.611], [4.97, 4.58, 5.001], [3.393, 13.95, 13.611], [7.161, 3.649, 13.621], [3.227, 10.26, 1.909], [14.004, 12.266, 1.246], [12.792, 0.043, 9.053], [11.13, 2.229, 6.434], [10.885, 10.769, 7.905], [1.253, 7.878, 11.852], [6.408, 13.398, 4.906], [6.528, 13.093, 10.672], [3.613, 6.058, 6.236], [5.637, 10.84, 13.073], [12.129, 1.511, 13.681], [6.19, 5.498, 8.382], [10.817, 3.136, 2.225], [4.078, 12.651, 7.811], [0.395, 11.743, 7.94], [10.388, 9.22, 1.371], [13.539, 1.028, 3.654], [9.43, 1.219, 1.905], [4.681, 10.596, 4.877], [8.879, 5.563, 4.123], [7.872, 0.259, 9.336], [13.036, 6.787, 11.725]]}}, "structure_relaxed_by_dft": {"cubic_cell_side_angstrom": 14.283, "positions_angstrom": {"As": [[12.502, 6.015, 6.302], [13.207, 2.531, 5.636], [4.545, 10.701, 9.25], [5.411, 1.333, 1.715], [2.967, 8.775, 14.233], [7.029, 2.461, 9.926], [14.152, 13.553, 5.378], [3.646, 3.247, 8.835], [9.99, 0.166, 3.945], [4.942, 5.599, 11.432], [7.646, 11.906, 6.469], [11.606, 9.391, 9.758], [11.527, 4.702, 9.238], [1.364, 1.947, 11.554], [12.884, 4.571, 12.921]], "In": [[13.021, 9.966, 6.458], [1.055, 9.597, 9.87], [13.848, 9.425, 13.23], [7.819, 13.952, 12.881], [11.872, 1.289, 11.015], [2.344, 10.853, 6.406], [6.93, 9.075, 11.863], [2.027, 13.355, 9.398], [0.547, 10.552, 3.071]], "Se": [[10.277, 13.332, 11.855], [8.071, 0.675, 5.45], [8.72, 2.147, 13.071], [9.437, 7.695, 4.53], [11.428, 12.618, 13.843], [13.35, 8.152, 8.566], [2.944, 11.315, 10.995], [4.762, 1.586, 10.151], [0.43, 14.039, 11.455], [0.474, 4.287, 0.178], [11.155, 14.218, 7.335], [7.203, 12.104, 0.35], [1.631, 1.864, 8.903], [1.741, 4.682, 6.16], [10.352, 5.617, 7.322], [11.845, 7.788, 4.745], [9.478, 11.153, 5.0], [6.53, 3.481, 1.705], [8.013, 6.387, 9.728], [2.724, 13.892, 1.571], [1.327, 4.687, 3.866], [8.375, 7.406, 13.291], [1.149, 11.506, 13.893], [3.105, 1.847, 2.298], [10.7, 5.979, 11.125], [10.092, 2.883, 9.806], [13.828, 8.386, 1.458], [7.03, 3.445, 7.679], [4.89, 7.319, 0.456], [0.28, 1.893, 14.115], [8.884, 8.275, 8.599], [9.573, 5.04, 1.828], [4.706, 7.921, 11.043], [4.983, 1.415, 13.588], [0.862, 8.902, 5.148], [12.46, 4.459, 4.409], [8.14, 10.208, 9.824], [2.827, 4.904, 10.456], [4.401, 8.846, 3.326], [3.157, 8.975, 8.169], [8.213, 8.557, 1.027], [6.254, 9.843, 6.443], [13.14, 10.866, 11.013], [4.007, 5.416, 13.712], [13.837, 3.474, 10.916], [1.577, 7.23, 1.266], [9.264, 12.353, 3.005], [1.943, 12.724, 4.435], [3.657, 4.676, 3.021], [12.699, 11.867, 4.484], [11.119, 10.212, 13.664], [4.88, 4.624, 5.01], [3.498, 13.838, 13.603], [7.011, 3.638, 13.663], [3.188, 10.363, 1.921], [13.952, 12.294, 1.244], [12.871, 0.089, 8.915], [10.926, 2.113, 6.454], [10.944, 10.777, 7.879], [1.31, 7.859, 11.968], [6.492, 13.3, 4.91], [6.607, 13.162, 10.698], [3.564, 6.178, 6.199], [5.684, 11.025, 13.196], [12.316, 1.389, 13.69], [6.227, 5.557, 8.358], [10.773, 3.067, 1.963], [4.122, 12.651, 7.848], [0.426, 11.697, 8.001], [10.446, 9.225, 1.411], [13.617, 1.058, 3.765], [9.351, 1.163, 1.847], [4.7, 10.653, 4.88], [8.852, 5.511, 4.069], [8.013, 0.285, 9.389], [12.944, 6.757, 11.829]]}}, "run_times": ["melt and quench on a learned NEP in LAMMPS, and an anneal on PET-MAD-S 1.6, 6 runs (100 atoms): 958 to 1,358 s each on 4 vCPUs (AMD EPYC).", "r²SCAN+rVV10 relaxation in VASP, 6 runs (100 atoms): 773 to 2,762 s each on 16 vCPUs (AMD EPYC).", "a step, with no result, 4 runs: 85 to 134 s each on 16 vCPUs (AMD EPYC, Intel Xeon).", "r²SCAN+rVV10 elastic constants in VASP, 6 runs (100 atoms): 985 to 2,250 s each on 16 vCPUs (AMD EPYC).", "HSE06 levels in VASP, 4 runs (100 atoms): 222 to 324 s each on 16 vCPUs (AMD EPYC, Intel Xeon).", "r²SCAN optical spectrum in VASP, 4 runs (100 atoms): 541 to 852 s each on 16 vCPUs (AMD EPYC, Intel Xeon)."]}